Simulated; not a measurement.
{"formula": "Ba2CdUO6", "space_group": "Fm-3m", "property": "point defect", "of": {"defect": "Ba vacancy"}, "method": {"name": "r²SCAN supercell at one k-point, searched from several starting structures in PBEsol, corrected for its size, and set against HSE06's band edges", "program": "VASP 6.6.1, with our DFT code for the band edges and the permittivity, and pydefect 0.10.1 for the correction"}, "notes": ["Charges from +2 to −2 were calculated, in a supercell of 60 atoms whose images lie 10.6 Å apart. There, at one mean-value k-point, away from Γ, VASP relaxed eight defect structures with PBEsol, and then, with r²SCAN, the best at each charge that the defect held. A relaxation stops, often at its first step in the second functional, once it is predicted to gain under 4 meV more in the first or 8 meV in the second, and that gain is counted. One that runs out of steps may have up to 50 meV left. The size correction (after Kumagai and Oba) uses a static permittivity of 39.", "The band edges are HSE06's, by our DFT code, 3.7 eV apart. Aligned by the mean electrostatic potential, HSE06's valence-band top lies 0.74 eV below r²SCAN's, and its conduction-band bottom 0.89 eV above r²SCAN's, whose gap is 2.03 eV with the supercell's settings. These values leave out spin–orbit coupling, which narrows the ground state's gap by 0.33 eV. Unless it is said below, a deep level stays put while those edges move, so its depth changes by that edge's shift.", "The remaining notes are on the crystal's structure and ground state.", "A real form can lie above another if it is made at high pressure or temperature. DFT can also misrank two forms, as r²SCAN puts rutile above anatase, and hcp Co above bcc.", "Where empty 5f levels set the gap, that in r²SCAN can be far narrower than a hybrid functional's, and we haven't tested it against measurement.", "With spin–orbit coupling a gap in r²SCAN is usually too narrow, so it needn't be nearer the real one than the gap without."], "caution": "Some of these results are doubtful; see the notes after them.", "structure": {"cell": {"a": 8.651}, "sites": [["Ba", "8c", 0.25, 0.25, 0.25], ["Cd", "4a", 0, 0, 0], ["U", "4b", 0.5, 0.5, 0.5], ["O", "24e", 0.2606, 0, 0]], "relaxed_in": "r²SCAN", "starting_structure": "a calculated one from the Materials Project"}, "values": {"stable_charges": null, "transition_levels": null, "formation_energy_with_fermi_level_at_valence_band_top_eV": null, "formation_energy_with_fermi_level_in_mid_gap_eV": null}, "ground_state": {"method": "r²SCAN", "program": "our DFT code", "energy_above_hull_meV_per_atom": 20, "magnetic_order": "none"}, "notes_on_the_results": {"notes": ["The defect's levels aren't settled, since at a charge of 0 and −2 the whole cell rearranged. Started from the same rearrangement, the perfect supercell falls by 1.28 eV in PBEsol, so at the search's rough settings the crystal itself isn't stable.", "These further numbers aren't settled. States at a charge of 0 and −2 aren't counted, since the whole cell rearranged. If they are counted, then by r²SCAN's own states, at 0 and −2, (0/−2) lies 0.15 eV above the valence-band top. A rearranged cell's energy may include the 1.28 eV that the perfect supercell gains too. The formation energy in mid-gap is then −0.05 eV, under the conditions of growth that favour the defect most.", "The remaining notes are on the crystal's structure and ground state.", "The crystal lies 20 meV per atom above another structure of this formula, one from OQMD in space group C2/m."], "on_the_method": {"known_error": "This sort of defect wasn't checked systematically, but donors' levels deeper than 0.1 eV were 0.4 eV from measured ones on average, and anion vacancies' 0.6 eV; formation energies were 0.5 eV off for Schottky and Frenkel pairs, nearly all in halides, and a like calculation of neutral oxygen vacancies was 0.8 eV off."}}, "run_times": {"this_property": ["Our DFT code, HSE06 single point with band energies (10 atoms, 4×4×4 k-mesh, bands at 2 k-points): 25 s on 16 vCPUs (AMD EPYC).", "Our DFT code, r²SCAN single point with band energies (10 atoms, 5×5×5 k-mesh, bands at 4 k-points): 6 s on 4 vCPUs (AMD EPYC).", "Our DFT code, r²SCAN DFPT Γ-point phonons, permittivity and Born charges with their ground state (10 atoms, 5×5×5 k-mesh, 6×6×6 k-mesh for the field's response in a reduced basis, 10×10×10 k-mesh for the sum of the electric susceptibility): 1.9 min on 16 vCPUs (AMD EPYC).", "pydefect, finite-size charge corrections, 3 runs: 2 to 3 s each on 4 vCPUs, summing to 8 s.", "Its runs, timed or not, include those on the perfect crystal, and any on an element, but not those behind its hull of competing phases."]}}